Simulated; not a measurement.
{"material": "monolayer arsenene on AuIn₂(111)", "family": "contacts to monolayer semiconductors", "design": {"channel": "arsenene", "contact": "AuIn2", "face": null}, "system": "monolayer arsenene on AuIn₂(111)", "channel": "arsenene", "contact": "AuIn₂", "contact_structure": "fluorite", "contact_face": "(111)", "method": "One unstrained sheet on a slab of the contact, relaxed in r²SCAN+rVV10 by our DFT code, with 0.1 eV of Gaussian smearing, from a structure that the learned potential PET-MAD had chosen and relaxed. The free sheet's HSE06 band edges, with spin–orbit shifts from r²SCAN in VASP, are placed by the electrostatic potential at the sheet's innermost atoms. The values are the cells' weighted mean.", "check_against_measurements": {"summary": "Against published spectra of 18 monolayers on clean conductors (such as those of Bruix et al.), hole barriers were 0.20 eV off (root mean square, and 0.64 at worst), and the change from one channel to another 0.13 eV off, while three monolayer transistors' electron barriers (Xing et al. and Liu et al.) were 0.16 to 0.63 eV under the calculated ones. The change from one contact to another is much less sure: in those spectra it was 0.23 eV off, no better than predicting no change (0.20), and in devices, mostly of thicker flakes that were calculated as one sheet, it was 0.34 eV off against 0.42, a gain that rests on one laboratory's series, with only 5 of 14 large calculated changes measured at half their size or more. One more measured contact gave no result, as its relaxation didn't settle. A later comparison, with one spectrum each of MoSSe, WSSe, PtTe₂, phosphorene, arsenene and PbI₂ (such as that of Sakano et al.), was worse: their hole barriers were 0.38 eV off (0.73 for phosphorene), and a change of channel 0.41 eV, against 0.73 for predicting none. Beyond those, only the dichalcogenides of Mo and W, PtSe₂, InSe and GaSe were compared. The other properties, the metallic compounds and most of the other contacts weren't.", "properties": {"electron barrier": {"bar": "missed, with an error of 0.23 eV in a change of contact in spectra, against 0.20 for predicting no change, though it met the bar in devices and, over all the spectra, for a change of channel", "least_change_taken_as_resolved": "0.45 eV"}, "hole barrier": {"bar": "missed, with an error of 0.23 eV in a change of contact in spectra, against 0.20 for predicting no change, though it met the bar in devices and, over all the spectra, for a change of channel", "least_change_taken_as_resolved": "0.45 eV"}}, "failed": {"a barrier's change between two contacts, against spectra": "an error in a change of 0.23 eV, against a bar of 0.40 and 0.20 for predicting no change, though it beat that against devices"}}, "limits": "This is an ideal, clean and static contact to an undoped sheet, unlike a metal that is evaporated straight onto one. The free sheet's edges are moved rigidly, which leaves out the contact's screening of the gap and the mixing of their states. Barriers read from transistors can be far lower. Only pure Fe, Co and Ni have spin, and no charge density wave is looked for, though a contact's free top layer can relax into one. The sheet can shift one thin slab's work function by up to about 0.3 eV.", "definitions": "The electron barrier is the sheet's conduction edge less the Fermi level, and the hole barrier the Fermi level less its valence edge. The spacing is between the two facing planes of atoms. The work of separation parts the two without letting either relax.", "free_sheet": {"structure": "buckled honeycomb", "lattice_A": [3.559, 3.559], "ionisation_energy_eV": 5.683, "electron_affinity_eV": 3.578}, "values": {"electron_barrier_eV": 0.689, "hole_barrier_eV": 1.416, "work_function_of_slab_underside_eV": 4.225, "vacuum_level_change_on_adding_sheet_eV": 0.073, "rigid_work_of_separation_J_per_m2": 0.499, "spacing_between_outer_planes_A": 2.671}, "cells": [{"contact_thickness": "9 planes", "contact_strains": [0.0096, 0.0096], "area_A2": 131.66, "weight": 0.5, "values": {"electron_barrier_eV": 0.68, "hole_barrier_eV": 1.425, "work_function_of_slab_underside_eV": 4.23, "vacuum_level_change_on_adding_sheet_eV": 0.062, "rigid_work_of_separation_J_per_m2": 0.518, "spacing_between_outer_planes_A": 2.647}, "largest_force_eV_per_A": 0.021, "structure_from_learned_potential": {"cell_A": [[0.0, 12.33, 0.0], [-10.678, -6.165, 0.0], [0.0, 0.0, 27.654]], "symbols": ["As", "As", "As", "As", "As", "As", "As", "As", "As", "As", "As", "As", "As", "As", "As", "As", "As", "As", "As", "As", "As", "As", "As", "As", "In", "In", "In", "In", "In", "In", "In", "Au", "Au", "Au", "Au", "Au", "Au", "Au", "In", "In", "In", "In", "In", "In", "In", "In", "In", "In", "In", "In", "In", "In", "Au", "Au", "Au", "Au", "Au", "Au", "Au", "In", "In", "In", "In", "In", "In", "In", "In", "In", "In", "In", "In", "In", "In", "Au", "Au", "Au", "Au", "Au", "Au", "Au", "In", "In", "In", "In", "In", "In", "In"], "positions_A": [[-18.64, 1.355, 18.865], [-16.918, 2.364, 20.344], [-15.006, 1.389, 19.108], [-13.328, 2.369, 20.654], [-16.843, 4.436, 18.99], [-15.115, 5.425, 20.514], [-18.735, 7.558, 19.098], [-16.889, 8.563, 20.407], [-13.294, 4.378, 19.21], [-11.515, 5.498, 20.532], [-15.091, 7.468, 19.129], [-13.296, 8.55, 20.432], [-16.861, 10.664, 19.091], [-15.086, 11.654, 20.486], [-9.806, 4.416, 19.102], [-8.015, 5.528, 20.383], [-11.555, 7.458, 19.011], [-9.73, 8.575, 20.25], [-13.27, 10.636, 19.126], [-11.463, 11.619, 20.493], [-9.779, 10.654, 18.906], [-7.98, 11.59, 20.348], [-11.556, 13.732, 19.209], [-9.755, 14.734, 20.584], [0.024, -0.005, 16.366], [-1.521, 4.379, 16.314], [-4.576, 0.888, 16.249], [-7.652, -2.643, 16.378], [-3.072, 8.823, 16.364], [-6.091, 5.285, 16.258], [-9.148, 1.753, 16.3], [-4.064, 3.524, 15.395], [-5.609, 7.945, 15.42], [-8.628, 4.396, 15.423], [-1.037, 7.033, 15.469], [-7.116, -0.01, 15.412], [-10.166, -3.539, 15.395], [-2.52, -0.865, 15.438], [-2.034, 1.762, 14.516], [-3.559, 6.165, 14.516], [-6.61, 2.642, 14.516], [-9.661, -0.881, 14.516], [-5.085, -1.762, 14.516], [-8.136, 7.046, 14.516], [-0.508, 9.688, 14.516], [-8.644, 4.404, 12.574], [-10.17, -3.523, 12.574], [-2.542, -0.881, 12.574], [-5.593, 7.926, 12.574], [-1.017, 7.046, 12.574], [-4.068, 3.523, 12.574], [-7.119, 0.0, 12.574], [-2.034, 1.762, 11.656], [-3.559, 6.165, 11.656], [-6.61, 2.642, 11.656], [-9.661, -0.881, 11.656], [-5.085, -1.762, 11.656], [-8.136, 7.046, 11.656], [-0.508, 9.688, 11.656], [0.0, 0.0, 10.691], [-1.526, 4.404, 10.691], [-4.576, 0.881, 10.691], [-7.627, -2.642, 10.691], [-3.051, 8.807, 10.691], [-6.102, 5.284, 10.691], [-9.153, 1.762, 10.691], [-6.61, 2.642, 8.78], [-8.136, 7.046, 8.78], [-0.508, 9.688, 8.78], [-3.559, 6.165, 8.78], [-9.661, -0.881, 8.78], [-2.034, 1.762, 8.78], [-5.085, -1.762, 8.78], [0.0, 0.0, 7.813], [-1.526, 4.404, 7.813], [-4.576, 0.881, 7.813], [-7.627, -2.642, 7.813], [-3.051, 8.807, 7.813], [-6.102, 5.284, 7.813], [-9.153, 1.762, 7.813], [-8.644, 4.404, 7.0], [-10.17, -3.523, 7.0], [-2.542, -0.881, 7.0], [-5.593, 7.926, 7.0], [-1.017, 7.046, 7.0], [-4.068, 3.523, 7.0], [-7.119, 0.0, 7.0]]}, "structure_after_dft": {"cell_A": [[0.0, 12.33, 0.0], [-10.678, -6.165, 0.0], [0.0, 0.0, 27.654]], "symbols": ["As", "As", "As", "As", "As", "As", "As", "As", "As", "As", "As", "As", "As", "As", "As", "As", "As", "As", "As", "As", "As", "As", "As", "As", "In", "In", "In", "In", "In", "In", "In", "Au", "Au", "Au", "Au", "Au", "Au", "Au", "In", "In", "In", "In", "In", "In", "In", "In", "In", "In", "In", "In", "In", "In", "Au", "Au", "Au", "Au", "Au", "Au", "Au", "In", "In", "In", "In", "In", "In", "In", "In", "In", "In", "In", "In", "In", "In", "Au", "Au", "Au", "Au", "Au", "Au", "Au", "In", "In", "In", "In", "In", "In", "In"], "positions_A": [[-18.589, 1.335, 18.691], [-16.863, 2.381, 20.139], [-14.946, 1.387, 18.957], [-13.286, 2.381, 20.513], [-16.764, 4.464, 18.804], [-15.056, 5.436, 20.42], [-18.67, 7.569, 19.003], [-16.829, 8.563, 20.34], [-13.235, 4.417, 19.113], [-11.45, 5.514, 20.427], [-15.033, 7.485, 19.07], [-13.248, 8.566, 20.362], [-16.814, 10.648, 19.019], [-15.032, 11.657, 20.369], [-9.732, 4.409, 19.032], [-7.949, 5.535, 20.296], [-11.507, 7.465, 18.902], [-9.657, 8.581, 20.084], [-13.221, 10.629, 19.041], [-11.408, 11.607, 20.39], [-9.727, 10.664, 18.757], [-7.899, 11.58, 20.185], [-11.49, 13.72, 19.128], [-9.694, 14.721, 20.494], [0.012, 0.009, 16.344], [-1.513, 4.398, 16.295], [-4.579, 0.877, 16.25], [-7.656, -2.653, 16.403], [-3.072, 8.807, 16.342], [-6.105, 5.294, 16.26], [-9.141, 1.748, 16.297], [-4.065, 3.522, 15.439], [-5.61, 7.946, 15.423], [-8.64, 4.396, 15.448], [-1.028, 7.047, 15.474], [-7.124, -0.017, 15.427], [-10.168, -3.531, 15.407], [-2.53, -0.877, 15.458], [-2.034, 1.762, 14.609], [-3.559, 6.165, 14.609], [-6.61, 2.642, 14.609], [-9.661, -0.881, 14.609], [-5.085, -1.762, 14.609], [-8.136, 7.046, 14.609], [-0.508, 9.688, 14.609], [-8.644, 4.404, 12.622], [-10.17, -3.523, 12.622], [-2.542, -0.881, 12.622], [-5.593, 7.926, 12.622], [-1.017, 7.046, 12.622], [-4.068, 3.523, 12.622], [-7.119, 0.0, 12.622], [-2.034, 1.762, 11.775], [-3.559, 6.165, 11.775], [-6.61, 2.642, 11.775], [-9.661, -0.881, 11.775], [-5.085, -1.762, 11.775], [-8.136, 7.046, 11.775], [-0.508, 9.688, 11.775], [0.0, 0.0, 10.826], [-1.526, 4.404, 10.826], [-4.576, 0.881, 10.826], [-7.627, -2.642, 10.826], [-3.051, 8.807, 10.826], [-6.102, 5.284, 10.826], [-9.153, 1.762, 10.826], [-6.61, 2.642, 8.915], [-8.136, 7.046, 8.915], [-0.508, 9.688, 8.915], [-3.559, 6.165, 8.915], [-9.661, -0.881, 8.915], [-2.034, 1.762, 8.915], [-5.085, -1.762, 8.915], [0.0, 0.0, 8.023], [-1.526, 4.404, 8.023], [-4.576, 0.881, 8.023], [-7.627, -2.642, 8.023], [-3.051, 8.807, 8.023], [-6.102, 5.284, 8.023], [-9.153, 1.762, 8.023], [-8.644, 4.404, 7.13], [-10.17, -3.523, 7.13], [-2.542, -0.881, 7.13], [-5.593, 7.926, 7.13], [-1.017, 7.046, 7.13], [-4.068, 3.523, 7.13], [-7.119, 0.0, 7.13]]}}, {"contact_thickness": "12 planes", "contact_strains": [0.0096, 0.0096], "area_A2": 131.66, "weight": 0.5, "values": {"electron_barrier_eV": 0.698, "hole_barrier_eV": 1.407, "work_function_of_slab_underside_eV": 4.221, "vacuum_level_change_on_adding_sheet_eV": 0.084, "rigid_work_of_separation_J_per_m2": 0.479, "spacing_between_outer_planes_A": 2.696}, "largest_force_eV_per_A": 0.015, "structure_from_learned_potential": {"cell_A": [[0.0, 12.33, 0.0], [-10.678, -6.165, 0.0], [0.0, 0.0, 31.482]], "symbols": ["As", "As", "As", "As", "As", "As", "As", "As", "As", "As", "As", "As", "As", "As", "As", "As", "As", "As", "As", "As", "As", "As", "As", "As", "In", "In", "In", "In", "In", "In", "In", "Au", "Au", "Au", "Au", "Au", "Au", "Au", "In", "In", "In", "In", "In", "In", "In", "In", "In", "In", "In", "In", "In", "In", "Au", "Au", "Au", "Au", "Au", "Au", "Au", "In", "In", "In", "In", "In", "In", "In", "In", "In", "In", "In", "In", "In", "In", "Au", "Au", "Au", "Au", "Au", "Au", "Au", "In", "In", "In", "In", "In", "In", "In", "In", "In", "In", "In", "In", "In", "In", "Au", "Au", "Au", "Au", "Au", "Au", "Au", "In", "In", "In", "In", "In", "In", "In"], "positions_A": [[-9.123, -2.303, 22.84], [-7.304, -1.36, 24.226], [-5.609, -2.302, 22.659], [-3.815, -1.367, 24.131], [-7.424, 0.78, 22.982], [-5.59, 1.783, 24.312], [-9.145, 3.735, 22.984], [-7.345, 4.904, 24.221], [-3.881, 0.749, 22.862], [-2.019, 1.763, 24.128], [-5.623, 3.799, 22.828], [-3.828, 4.881, 24.126], [-7.381, 6.849, 22.662], [-5.577, 7.927, 23.968], [-0.209, 0.652, 22.87], [1.588, 1.767, 24.139], [-1.961, 3.882, 22.861], [-0.214, 4.846, 24.312], [-3.742, 6.908, 22.654], [-2.079, 7.9, 24.22], [-0.163, 6.933, 22.979], [1.542, 7.924, 24.482], [-1.978, 9.948, 22.834], [-0.252, 10.984, 24.319], [-0.002, 0.001, 20.03], [-1.528, 4.399, 20.015], [-4.574, 0.882, 20.024], [-7.621, -2.665, 20.133], [-3.075, 8.81, 20.133], [-6.092, 5.303, 20.135], [-9.154, 1.762, 20.161], [-4.071, 3.526, 19.177], [-5.592, 7.926, 19.154], [-8.622, 4.406, 19.212], [-1.027, 7.065, 19.209], [-7.128, -0.021, 19.215], [-10.166, -3.525, 19.178], [-2.541, -0.882, 19.18], [-2.034, 1.762, 18.301], [-3.559, 6.165, 18.301], [-6.61, 2.642, 18.301], [-9.661, -0.881, 18.301], [-5.085, -1.762, 18.301], [-8.136, 7.046, 18.301], [-0.508, 9.688, 18.301], [-8.644, 4.404, 16.338], [-10.17, -3.523, 16.338], [-2.542, -0.881, 16.338], [-5.593, 7.926, 16.338], [-1.017, 7.046, 16.338], [-4.068, 3.523, 16.338], [-7.119, 0.0, 16.338], [-2.034, 1.762, 15.451], [-3.559, 6.165, 15.451], [-6.61, 2.642, 15.451], [-9.661, -0.881, 15.451], [-5.085, -1.762, 15.451], [-8.136, 7.046, 15.451], [-0.508, 9.688, 15.451], [0.0, 0.0, 14.471], [-1.526, 4.404, 14.471], [-4.576, 0.881, 14.471], [-7.627, -2.642, 14.471], [-3.051, 8.807, 14.471], [-6.102, 5.284, 14.471], [-9.153, 1.762, 14.471], [-6.61, 2.642, 12.602], [-8.136, 7.046, 12.602], [-0.508, 9.688, 12.602], [-3.559, 6.165, 12.602], [-9.661, -0.881, 12.602], [-2.034, 1.762, 12.602], [-5.085, -1.762, 12.602], [0.0, 0.0, 11.636], [-1.526, 4.404, 11.636], [-4.576, 0.881, 11.636], [-7.627, -2.642, 11.636], [-3.051, 8.807, 11.636], [-6.102, 5.284, 11.636], [-9.153, 1.762, 11.636], [-8.644, 4.404, 10.706], [-10.17, -3.523, 10.706], [-2.542, -0.881, 10.706], [-5.593, 7.926, 10.706], [-1.017, 7.046, 10.706], [-4.068, 3.523, 10.706], [-7.119, 0.0, 10.706], [-4.576, 0.881, 8.777], [-6.102, 5.284, 8.777], [-9.153, 1.762, 8.777], [-1.526, 4.404, 8.777], [-7.627, -2.642, 8.777], [0.0, 0.0, 8.777], [-3.051, 8.807, 8.777], [-8.644, 4.404, 7.818], [-10.17, -3.523, 7.818], [-2.542, -0.881, 7.818], [-5.593, 7.926, 7.818], [-1.017, 7.046, 7.818], [-4.068, 3.523, 7.818], [-7.119, 0.0, 7.818], [-6.61, 2.642, 7.0], [-8.136, 7.046, 7.0], [-0.508, 9.688, 7.0], [-3.559, 6.165, 7.0], [-9.661, -0.881, 7.0], [-2.034, 1.762, 7.0], [-5.085, -1.762, 7.0]]}, "structure_after_dft": {"cell_A": [[0.0, 12.33, 0.0], [-10.678, -6.165, 0.0], [0.0, 0.0, 31.482]], "symbols": ["As", "As", "As", "As", "As", "As", "As", "As", "As", "As", "As", "As", "As", "As", "As", "As", "As", "As", "As", "As", "As", "As", "As", "As", "In", "In", "In", "In", "In", "In", "In", "Au", "Au", "Au", "Au", "Au", "Au", "Au", "In", "In", "In", "In", "In", "In", "In", "In", "In", "In", "In", "In", "In", "In", "Au", "Au", "Au", "Au", "Au", "Au", "Au", "In", "In", "In", "In", "In", "In", "In", "In", "In", "In", "In", "In", "In", "In", "Au", "Au", "Au", "Au", "Au", "Au", "Au", "In", "In", "In", "In", "In", "In", "In", "In", "In", "In", "In", "In", "In", "In", "Au", "Au", "Au", "Au", "Au", "Au", "Au", "In", "In", "In", "In", "In", "In", "In"], "positions_A": [[-9.164, -2.309, 22.757], [-7.302, -1.373, 24.086], [-5.591, -2.289, 22.516], [-3.81, -1.391, 24.062], [-7.399, 0.773, 22.882], [-5.596, 1.764, 24.253], [-9.153, 3.758, 22.884], [-7.342, 4.914, 24.089], [-3.84, 0.751, 22.862], [-2.02, 1.758, 24.192], [-5.604, 3.77, 22.755], [-3.85, 4.885, 24.068], [-7.408, 6.854, 22.522], [-5.579, 7.925, 23.789], [-0.236, 0.687, 22.866], [1.602, 1.782, 24.071], [-1.984, 3.839, 22.865], [-0.227, 4.855, 24.252], [-3.741, 6.875, 22.517], [-2.091, 7.902, 24.081], [-0.182, 6.911, 22.88], [1.54, 7.923, 24.344], [-1.968, 9.981, 22.748], [-0.236, 10.987, 24.253], [-0.0, 0.008, 20.019], [-1.532, 4.399, 20.018], [-4.57, 0.877, 20.019], [-7.61, -2.658, 20.095], [-3.073, 8.8, 20.096], [-6.097, 5.306, 20.095], [-9.154, 1.761, 20.069], [-4.069, 3.523, 19.133], [-5.593, 7.926, 19.101], [-8.631, 4.406, 19.15], [-1.027, 7.056, 19.149], [-7.124, -0.014, 19.15], [-10.168, -3.522, 19.133], [-2.542, -0.882, 19.132], [-2.034, 1.762, 18.293], [-3.559, 6.165, 18.293], [-6.61, 2.642, 18.293], [-9.661, -0.881, 18.293], [-5.085, -1.762, 18.293], [-8.136, 7.046, 18.293], [-0.508, 9.688, 18.293], [-8.644, 4.404, 16.327], [-10.17, -3.523, 16.327], [-2.542, -0.881, 16.327], [-5.593, 7.926, 16.327], [-1.017, 7.046, 16.327], [-4.068, 3.523, 16.327], [-7.119, 0.0, 16.327], [-2.034, 1.762, 15.449], [-3.559, 6.165, 15.449], [-6.61, 2.642, 15.449], [-9.661, -0.881, 15.449], [-5.085, -1.762, 15.449], [-8.136, 7.046, 15.449], [-0.508, 9.688, 15.449], [0.0, 0.0, 14.519], [-1.526, 4.404, 14.519], [-4.576, 0.881, 14.519], [-7.627, -2.642, 14.519], [-3.051, 8.807, 14.519], [-6.102, 5.284, 14.519], [-9.153, 1.762, 14.519], [-6.61, 2.642, 12.61], [-8.136, 7.046, 12.61], [-0.508, 9.688, 12.61], [-3.559, 6.165, 12.61], [-9.661, -0.881, 12.61], [-2.034, 1.762, 12.61], [-5.085, -1.762, 12.61], [0.0, 0.0, 11.704], [-1.526, 4.404, 11.704], [-4.576, 0.881, 11.704], [-7.627, -2.642, 11.704], [-3.051, 8.807, 11.704], [-6.102, 5.284, 11.704], [-9.153, 1.762, 11.704], [-8.644, 4.404, 10.759], [-10.17, -3.523, 10.759], [-2.542, -0.881, 10.759], [-5.593, 7.926, 10.759], [-1.017, 7.046, 10.759], [-4.068, 3.523, 10.759], [-7.119, 0.0, 10.759], [-4.576, 0.881, 8.855], [-6.102, 5.284, 8.855], [-9.153, 1.762, 8.855], [-1.526, 4.404, 8.855], [-7.627, -2.642, 8.855], [0.0, 0.0, 8.855], [-3.051, 8.807, 8.855], [-8.644, 4.404, 7.944], [-10.17, -3.523, 7.944], [-2.542, -0.881, 7.944], [-5.593, 7.926, 7.944], [-1.017, 7.046, 7.944], [-4.068, 3.523, 7.944], [-7.119, 0.0, 7.944], [-6.61, 2.642, 7.013], [-8.136, 7.046, 7.013], [-0.508, 9.688, 7.013], [-3.559, 6.165, 7.013], [-9.661, -0.881, 7.013], [-2.034, 1.762, 7.013], [-5.085, -1.762, 7.013]]}}], "run_times": ["starting structure from the learned potential PET-MAD, 2 runs (87 to 108 atoms): 39 to 74 s each on 16 vCPUs (AMD EPYC, Intel Xeon).", "r²SCAN+rVV10 relaxation in our DFT code (87 atoms): 1,358 s on 16 vCPUs (AMD EPYC).", "r²SCAN+rVV10 single point in our DFT code, 2 runs (87 to 108 atoms): 150 to 345 s each on 60 vCPUs (AMD EPYC).", "r²SCAN+rVV10 single points on the whole and its two parts in our DFT code (87 atoms): 409 s on 16 vCPUs (AMD EPYC).", "r²SCAN+rVV10 relaxation in our DFT code (108 atoms): 536 s on 60 vCPUs (Intel Xeon).", "r²SCAN+rVV10 single points on the whole and its two parts in our DFT code (108 atoms): 351 s on 60 vCPUs (AMD EPYC)."]}